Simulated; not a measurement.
{"what": "Modifying a surface, as before an etch: added N, on bare Ru(0001)", "coverage": "12 N atoms in the cell, which is 15.9 per nm², or 1 for each (1×1) cell of the unreconstructed face", "series": "The coverage changes, through 1, 3, 4, 6, 9 and 12 in the cell.", "method": "Plane-wave PAW DFT in our DFT code, with a smooth cutoff centred on 570 eV, a shifted 4×4 mesh, a dipole correction, and Gaussian smearing of 0.2 eV, extrapolated to zero. Slabs and gases were relaxed in r²SCAN+rVV10. RPBE and rev-vdW-DF2 are single points on the r²SCAN+rVV10 structures and lattice, and of those only rev-vdW-DF2 has dispersion. The cell keeps the untreated lattice, so a modified layer can be strained. Energies have no zero-point, thermal or spin–orbit terms, and none is a barrier. Each slab's energy had a search for lower electronic states, spin-polarised ones included. Each gas is the lowest of a few shapes, in each functional's own lowest spin, which needn't be the measured ground state.", "starting_surface": "Ru₆₀, over 75.6 Å². The slab was cut from the bulk crystal, with 5 atomic layers. The lowest 2 are held at the bulk's places.", "search": "Basin hopping with short anneals, on the learned potentials PET-MAD-XS and PET-MAD-S (1.6), which have no spin, tried 20,927 structures, with the added atoms on the surface, in its bonds and beneath it. From the lowest, 200 more were tried on another learned potential. The lowest structures with other added elements were also tried here, first on a learned potential. The surface's own atoms could move, but none was added or lost. A structure didn't count if a molecule had come off, if two like added atoms had bonded, if one lay among the held atoms, or if it stood over 6 Å above the starting top. DFT calculated 20 of them and relaxed 13, with PET-MAD-S choosing the optimiser's steps. DFT ranked them without spin, apart from the few that had a search for lower states, and then tried 17 of the others again with spin. The lowest in this cell needn't be the real surface's form, nor one that it can reach.", "known_errors": "This kind's check against measurements passed for structures, and missed for energies and levels. In r²SCAN+rVV10, 25 bond lengths of adatoms on metals, Si and Ge were off by a mean 1.3% (0.03 Å), and the commonest site was right in all 30 layers, though for I on Ni(100) the lowest structure was a rebuilt one, and not the measured overlayer. It overbound H, O, Cl and I on metals by a mean 12% of the bond to the free atom (0.41 eV in 14 cases, against a mark of 8%), and by 28% in the four with a halogen. On those 14, rev-vdW-DF2 erred by 12% and RPBE by 5%. They take the lowest calculated coverage, which can be below the measured one. In r²SCAN+rVV10, eight changes of a work function, ionisation energy or electron affinity were off by a mean 38% (0.51 eV, against a mark of 25%), and 11 of 12 measured signs were right. The largest error was 87% (2.6 eV), for O on diamond, where the search found a rebuilt layer that the real surface needn't have. Against nine measured enthalpies of reactions among main-group gases, the bare electronic energies were off by a mean 2% (0.16 eV) in r²SCAN+rVV10, 8% in RPBE, 5% in rev-vdW-DF2 and 2% in HSE06. Against four of tungsten's fluorides, which also lack spin–orbit coupling, r²SCAN+rVV10 overbound by a mean 7% (0.9 eV). Removal energies haven't been checked against measurements, and aren't etch rates. They can jump by several eV between coverages, with how well the hole heals. Of about 1,600 whose remaining atoms another calculation also reached, a fifth were over 10% lower with the rest in its lowest known form. RPBE's removal energies can be far below the others'. In one test each on Si, TiN and HfO₂, relaxing the slabs in RPBE at its own volume raised them by 1, 5 and 19% (up to 0.65 eV), which closed under a fifth of that difference. A second search, twice as hard and from another seed, ended over 0.05 eV a cell above or below the first in 3 of 78 plain overlayers, and in 33 of 76 rebuilt layers. Those 33 differed by a median 3% of the mean reaction energy (0.04 eV), and four by over 10%. On the same structures and one k-point, VASP differed from our DFT code by a mean 0.7% in both 173 reaction energies (0.01 eV) and 100 removal energies (0.03 eV). Lower structures can still have been missed. A rebuilt layer's shift of levels depends on the structure that its search ended in, which all the methods share. In 76 such layers a second search moved it by a mean 22% (0.24 eV) in r²SCAN+rVV10, and by up to 2 eV, with a change of sign. It moved 78 plain overlayers' shifts by a mean 4%, and seven of those by 0.05 to 0.5 eV. We relaxed two coverages of N on this face again in r²SCAN+rVV10, on a slab with two more free layers. That raised their mean energies from N₂ by 7 and 18% (0.10 and 0.03 eV), and moved their changes of the work function by under 10%.", "lowest_structure_in_r²SCAN+rVV10": "Back bonds broken in the cell: 15. Added atoms that lie beneath a neighbour: 5.", "reaction_energies_eV (negative is downhill)": [{"reaction": "1/2 N₂(g) → N(surface)", "mean_from_the_starting_surface": {"r²SCAN+rVV10": -0.17, "RPBE": 0.4, "rev-vdW-DF2": -0.09}, "methods_on_its_sign": "they disagree, though the two with dispersion agree", "mean_from_9_to_12_in_the_cell": {"r²SCAN+rVV10": 0.47, "RPBE": 1.02, "rev-vdW-DF2": 0.52}}, {"reaction": "N(g) → N(surface)", "mean_from_the_starting_surface": {"r²SCAN+rVV10": -4.97, "RPBE": -4.66, "rev-vdW-DF2": -5.25}, "methods_on_its_sign": "they agree"}, {"reaction": "NH₃(g) → N(surface) + 3/2 H₂(g)", "mean_from_the_starting_surface": {"r²SCAN+rVV10": 0.82, "RPBE": 1.2, "rev-vdW-DF2": 0.75}, "methods_on_its_sign": "they agree"}], "taking_off_an_atom": {"about": "The energy to take one atom of the surface into the gas, alone or with ligands from within 5 Å. PET-MAD-S ranked up to 12 unlike atoms that have enough within that reach, mostly with only their own and the nearest others, and DFT relaxed what the easiest of those left behind. That had no further search, so each value is an upper bound on its reaction's energy in this cell. A lone atom was taken from a modified site. Bonds and moves are net changes, since a like atom can drop into the hole. Only these products were tried.", "from_this_surface": [{"leaves_as": "Ru(g)", "its_unpaired_electrons_in_r²SCAN+rVV10": 4, "energy_eV": {"r²SCAN+rVV10": 7.85, "RPBE": 6.81, "rev-vdW-DF2": 8.24}, "methods_on_the_sign": "they agree", "bonds_cut": {"Ru–Ru": 9, "Ru–N": 2}, "net_bonds_gained_by_the_rest": {"Ru–N": 1, "Ru–Ru": -1}, "atoms_tried": 12, "largest_move_of_the_rest_Å": 0.75, "with_the_rest_in_its_lowest_known_form": {"about": "Another calculation reached a lower structure of the remaining atoms, by taking Ru off the surface with added N (12 in the cell), in another structure of that surface. Getting there from this one may take several hops, which weren't calculated.", "energy_eV": {"r²SCAN+rVV10": 7.39, "RPBE": 6.47, "rev-vdW-DF2": 7.81}}}], "from_the_starting_surface": [{"leaves_as": "Ru(g)", "its_unpaired_electrons_in_r²SCAN+rVV10": 4, "energy_eV": {"r²SCAN+rVV10": 8.33, "RPBE": 7.4, "rev-vdW-DF2": 8.71}, "methods_on_the_sign": "they agree", "bonds_cut": {"Ru–Ru": 9}, "atoms_tried": 1, "largest_move_of_the_rest_Å": 0.05}]}, "the_modified_layer": {"about": "All in r²SCAN+rVV10, as means over each group. For the surface's own atoms, two numbers are the values before and after the modification. Bonds are judged by distance. A back bond joins two of the starting surface's atoms, other than H and terminal groups, and counts as broken once it's 25% longer or another atom has gone into it. ICOHP (more negative for a stronger covalent bond, and not a bond energy) and the bond order ICOBI come from our DFT code's own, still provisional projection, and compare only between bonds of the same elements. Bader's charges are left out where their basins are in doubt. Löwdin's depend on the projection, and show only trends.", "added_atoms": [{"atoms": "7 N, bonded to 3 Ru", "height_over_those_Å": 0.96, "Bader_charge_e": -0.87, "Löwdin_charge_e": -0.58, "N–Ru": {"length_Å": 1.917, "range_Å": [1.84, 1.99], "ICOHP_eV": -5.13, "ICOBI": 0.77}}, {"atoms": "5 N, bonded to 4 Ru, with at least one of those over 0.6 Å above it", "height_over_those_Å": 0.39, "Bader_charge_e": -0.94, "Löwdin_charge_e": -0.6, "N–Ru": {"length_Å": 1.956, "range_Å": [1.91, 1.99], "ICOHP_eV": -4.37, "ICOBI": 0.61}}], "lowest_and_highest_added_atom_over_the_starting_top_Å": [-0.91, 2.05], "mean_distance_to_the_nearest_like_added_atom_Å": {"N": 2.86}, "the_surface's_atoms": [{"atoms": "12 Ru, bonded to 1 N of the added atoms", "rise_Å": 0.09, "Bader_charge_e": [0.01, 0.27], "change_of_Löwdin_charge_e": 0.16, "back_bonds_an_atom": {"before": 10.8, "kept": 10.2, "broken": 0.6}, "kept_back_bonds": {"to": "Ru", "length_Å": [2.66, 2.695], "ICOHP_eV": [-1.5, -1.34], "ICOBI": [0.317, 0.279]}}, {"atoms": "3 Ru, bonded to 2 N of the added atoms", "rise_Å": 0.24, "Bader_charge_e": [-0.02, 0.5], "change_of_Löwdin_charge_e": 0.33, "back_bonds_an_atom": {"before": 10.0, "kept": 9.3, "broken": 0.7}, "kept_back_bonds": {"to": "Ru", "length_Å": [2.661, 2.744], "ICOHP_eV": [-1.52, -1.11], "ICOBI": [0.331, 0.242]}}, {"atoms": "5 Ru, bonded to 3 N of the added atoms", "rise_Å": 0.61, "Bader_charge_e": [-0.01, 0.8], "change_of_Löwdin_charge_e": 0.53, "back_bonds_an_atom": {"before": 10.2, "kept": 7.2, "broken": 3.0}, "kept_back_bonds": {"to": "Ru", "length_Å": [2.689, 2.75], "ICOHP_eV": [-1.45, -1.0], "ICOBI": [0.303, 0.223]}}, {"atoms": "2 Ru, bonded to 4 N of the added atoms", "rise_Å": 1.07, "Bader_charge_e": [-0.06, 1.08], "change_of_Löwdin_charge_e": 0.76, "back_bonds_an_atom": {"before": 9.0, "kept": 6.0, "broken": 3.0}, "kept_back_bonds": {"to": "Ru", "length_Å": [2.697, 2.856], "ICOHP_eV": [-1.5, -0.62], "ICOBI": [0.337, 0.175]}}], "broken_back_bonds_in_the_cell": 15}, "levels_eV": {"work_function_before_and_after": {"r²SCAN+rVV10": [5.08, 5.64], "RPBE": [4.8, 5.35], "rev-vdW-DF2": [5.23, 5.77]}, "its_change": {"r²SCAN+rVV10": 0.56, "RPBE": 0.56, "rev-vdW-DF2": 0.54}}, "other_structures": {"others_that_r²SCAN+rVV10_relaxed_to_within_0.01_to_0.2_eV_a_cell": 2, "some_with_other_sites_or_bonds (which needn't be the next lowest)": [{"r²SCAN+rVV10_energy_above_this_one_eV_a_cell": 3.61, "added_atoms": "12 N bonded to 3 Ru, in an hcp hollow. Broken bonds of the surface's own: 0."}]}, "structure": {"about": "Relaxed in r²SCAN+rVV10, in Cartesian Å, and without its 36 deepest atoms.", "cell": [[9.343, 0.0, 0.0], [-4.671, 8.091, 0.0], [0.0, 0.0, 28.0]], "added": ["N 3.90 1.41 12.50", "N 2.44 6.54 12.31", "N 7.22 1.79 12.16", "N -1.01 6.26 12.09", "N 4.19 4.37 11.95", "N -3.56 7.92 11.93", "N 1.16 2.80 11.89", "N 3.10 0.01 9.61", "N 5.46 1.38 9.58", "N 0.80 6.73 9.56", "N 7.77 0.01 9.55", "N 3.09 2.73 9.54"], "others": ["Ru -1.60 8.06 11.56", "Ru 5.47 1.48 11.53", "Ru 0.76 6.61 11.47", "Ru 3.05 2.89 11.47", "Ru 7.76 0.05 11.47", "Ru 3.12 5.50 10.80", "Ru 0.67 1.33 10.76", "Ru -1.59 2.79 10.63", "Ru 0.64 4.05 10.61", "Ru 5.48 4.13 10.61", "Ru -1.62 5.26 10.60", "Ru 5.39 6.71 10.60", "Ru -3.15 8.08 8.47", "Ru -0.75 1.40 8.46", "Ru 1.58 5.35 8.46", "Ru -0.82 6.70 8.44", "Ru 3.91 6.71 8.43", "Ru 6.26 2.73 8.43", "Ru 1.50 2.72 8.42", "Ru 6.21 5.37 8.41", "Ru 3.92 4.08 8.41", "Ru 3.88 1.35 8.37", "Ru -0.78 4.04 8.35", "Ru 6.22 0.01 8.35"]}, "second_search": {"method": "A random sample of series was searched again, twice as hard and from another seed, with the same DFT. The rest of this record is the first search's.", "lowest_structure_in_r²SCAN+rVV10": "Back bonds broken in the cell: 15. Added atoms that lie beneath a neighbour: 5.", "mean_energy_of 1/2 N₂(g) → N(surface), eV": {"r²SCAN+rVV10": -0.17, "RPBE": 0.4, "rev-vdW-DF2": -0.09}, "change_of_the_work_function_eV": {"r²SCAN+rVV10": 0.62, "RPBE": 0.6, "rev-vdW-DF2": 0.58}}, "run_times": ["r²SCAN+rVV10 relaxation of the starting surface in our DFT code, with other functionals' single points (60 atoms): 1,466 s on 16 vCPUs (AMD EPYC).", "r²SCAN+rVV10 relaxations of a gas in our DFT code, with other functionals' single points, 5 runs (1 to 4 atoms): 29 to 407 s each on 8 vCPUs (AMD EPYC, Intel Xeon).", "relaxations with the treatment undone, on the learned potential PET-MAD-S (1.6): 31 s on 32 vCPUs (Intel Xeon).", "r²SCAN+rVV10 relaxations of the surfaces that products leave behind, in our DFT code, with other functionals' single points, 2 runs (59 to 71 atoms): 719 to 8,218 s each on 32 vCPUs (AMD EPYC, Intel Xeon).", "basin hopping on the learned potentials PET-MAD-XS and PET-MAD-S (1.6), 4 runs (72 atoms): 1,033 to 3,554 s each on 16 vCPUs (AMD EPYC, Intel Xeon).", "random changes to structures, with no calculation, 2 runs: 9 to 12 s each on 4 vCPUs (AMD EPYC).", "relaxations with a learned potential, and not DFT, 3 runs (72 atoms): 1 to 22 s each on one shared H100.", "r²SCAN+rVV10 relaxations of a coverage's candidates in our DFT code, with other functionals' single points, 3 runs (72 atoms): 4,373 to 8,688 s each on 32 vCPUs (AMD EPYC)."]}